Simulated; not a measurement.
{"formula": "Cs4Ge(P2Se6)2", "space_group": "Pca2_1", "property": "the gap and the moments in HISS, a hybrid with two range separations", "method": {"name": "a middle-range hybrid, starting from the crystal as relaxed in r²SCAN+rVV10", "program": "dft", "run_in": "HISS", "in_general": "HISS has exact exchange only at middle range (Lucero et al., 2012). Spin–orbit coupling and zero-point motion are left out. Allowing for those, in our tests it usually beat HSE06 in main-group semiconductors above 1.5 eV (tetrahedral ones mostly within 0.3), copper and silver halides, and wide-gap ionic crystals, though there it stays too narrow. Narrower gaps were too wide, and transition-metal oxides' by up to 3 eV. The DFT code gives the levels and the moments, and our own scripts find the band edges among them.", "caveats": ["The authors of HISS fitted its three parameters partly to the band gaps of a small set of solids, and this crystal may have been among them."]}, "notes": ["The DFT code calculated the crystal as relaxed in r²SCAN+rVV10, with no atom moved, in HISS, which has exact exchange only at middle range, on PBE: at most 36%, where two electrons are 0.8 Å apart, and none where they meet or are far apart."], "structure": {"cell": {"a": 14.257, "b": 7.589, "c": 24.61}, "sites": [["Cs", "4a", 0.035, 0.2347, 0], ["Cs", "4a", 0.124, 0.27, 0.3919], ["Cs", "4a", 0.1737, 0.6828, 0.1259], ["Cs", "4a", 0.1797, 0.7176, 0.7652], ["Ge", "4a", 0.0774, 0.1681, 0.6917], ["P", "4a", 0.0466, 0.726, 0.3038], ["P", "4a", 0.1002, 0.2267, 0.8372], ["P", "4a", 0.1074, 0.3346, 0.5562], ["P", "4a", 0.2069, 0.1105, 0.5766], ["Se", "4a", 0.0169, 0.7556, 0.0162], ["Se", "4a", 0.0557, 0.945, 0.2386], ["Se", "4a", 0.0591, 0.4791, 0.2613], ["Se", "4a", 0.0697, 0.4389, 0.6422], ["Se", "4a", 0.1041, 0.9384, 0.6283], ["Se", "4a", 0.1053, 0.9788, 0.8778], ["Se", "4a", 0.1347, 0.458, 0.8826], ["Se", "4a", 0.1408, 0.7798, 0.3685], ["Se", "4a", 0.1821, 0.1958, 0.1292], ["Se", "4a", 0.1889, 0.5322, 0.5166], ["Se", "4a", 0.1941, 0.2216, 0.759], ["Se", "4a", 0.2391, 0.9835, 0.5023]], "relaxed_in": "r²SCAN+rVV10", "starting_structure": "a measured one from the Crystallography Open Database"}, "values": {"band_gap_by_HISS_in_eV": 2.44, "excess_of_the_least_direct_gap_over_the_band_gap_by_HISS_in_eV": 0}, "notes_on_the_results": {"notes": ["Band gap (HISS): 2.44 eV, direct, at Γ. r²SCAN+rVV10's own gap is 1.56 eV, and direct."]}, "run_times": {"this_calculation": ["HISS single point with band energies (84 atoms, 4 k-points, bands at 1 k-point): 70 min on 32 vCPUs (AMD EPYC)."]}}